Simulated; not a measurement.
{"formula": "Ag5Au4Al", "space_group": "P-1", "property": "electric field gradients and quadrupole couplings", "method": {"name": "r²SCAN", "program": "dft", "known_error": "These runs use's own PAW data, which differ from the ground state's."}, "notes": ["The gradients are for atoms at rest. Vzz is the tensor's principal value of largest size. A coupling is the size of eQVzz/h, for the isotope's tabulated quadrupole moment Q (Stone, IAEA, INDC(NDS)-0833, 2021). A site's number counts its element's sites in the structure's order.", "Spin–orbit coupling is left out, which can move the gradients at and beside Au. In our tests it moved some heavy elements' by next to nothing, and Bi's in Bi₂Se₃ by over half."], "caution": "Some of these results are doubtful; see the notes after them.", "structure": {"cell": {"a": 4.925, "b": 5.814, "c": 6.467, "alpha": 76.34, "beta": 75.29, "gamma": 76.64}, "sites": [["Ag", "1a", 0, 0, 0], ["Ag", "2i", 0.2067, 0.2947, 0.6046], ["Ag", "2i", 0.3953, 0.0935, 0.2058], ["Au", "2i", 0.192, 0.7846, 0.6151], ["Au", "2i", 0.3886, 0.5993, 0.1925], ["Al", "1c", 0, 0.5, 0]], "relaxed_in": "r²SCAN", "starting_structure": "a calculated one from the Alexandria database"}, "values": {"sites": {"Ag1": {"Vzz_1e21_V_per_m2": 3.47, "asymmetry": 0.52}, "Ag2": {"Vzz_1e21_V_per_m2": -1.64, "asymmetry": 0.74}, "Ag3": {"Vzz_1e21_V_per_m2": -1.8, "asymmetry": 0.56}, "Au1": {"Vzz_1e21_V_per_m2": -3.42, "asymmetry": 0.83, "Vzz_axis": "at 83° to its shortest bond (to Al)", "isotope": "197Au", "quadrupole_coupling_size_MHz": 45.2, "highest_NQR_line_MHz": 25.1}, "Au2": {"Vzz_1e21_V_per_m2": 4.77, "asymmetry": 0.65, "Vzz_axis": "at 40° to its shortest bond (to Al)", "isotope": "197Au", "quadrupole_coupling_size_MHz": 63.0, "highest_NQR_line_MHz": 33.7}, "Al": {"Vzz_1e21_V_per_m2": 1.07, "asymmetry": 0.54, "isotope": "27Al", "quadrupole_coupling_size_MHz": 3.8, "highest_NQR_line_MHz": 1.08}}}, "ground_state": {"method": "r²SCAN", "program": "dft", "energy_above_hull_meV_per_atom": 33, "magnetic_order": "none"}, "notes_on_the_results": {"notes": ["At Au1, a coarser mesh of k-points changes the gradient by 6%.", "By Löwdin's projections in the DFT code, Au1's d orbitals hold 9.77 electrons, and dxy + dx²−y² − (dxz + dyz)/2 − dz² is −0.02, with z along the axis of Vzz; Au2's d orbitals hold 9.75 electrons, and dxy + dx²−y² − (dxz + dyz)/2 − dz² is +0.02, with z along the axis of Vzz. These counts move charge from anions to cations, so they compare only between sites with like neighbours, and to about 0.03 electron. A positive imbalance makes Vzz more positive, but uneven p orbitals, which aren't counted, often outweigh it.", "The gradient at Au1 and Au2 is less sure than the known error says. Those of linear gold(I) were 11 to 38% too small, and those of square-planar gold(III) up to 1.9 mm/s off, most of all where the measured one is near zero.", "At Ag1, Ag2, Ag3 and Al, a coarser mesh of k-points may change the gradient by up to a quarter, or by 0.04 × 10²¹ V/m² where it is small.", "Where the asymmetry is near 1, Vzz's sign and axis say little."]}, "run_times": {"this_property": ["r²SCAN single point with electric field gradients (10 atoms, 2,352 k-points): 94 s on 16 vCPUs (Intel Xeon).", "r²SCAN single point with electric field gradients on a coarser k-mesh as a check (10 atoms, 1,170 k-points): 61 s on 16 vCPUs (Intel Xeon).", "r²SCAN single point (10 atoms, 560 k-points): 32 s on 16 vCPUs (AMD EPYC).", "Together these used 50 vCPU-minutes."]}}